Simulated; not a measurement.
{"formula": "C13H16N4O3", "space_group": "P-1", "property": "electric field gradients and quadrupole couplings", "method": {"name": "r²SCAN+rVV10", "program": "dft", "known_error": "In our tests on 74 crystals, 83 quadrupole couplings of various elements lay typically 10% from the measured ones, and within 25% four times in five, though small ones can be far off."}, "notes": ["The gradients are for atoms at rest. Vzz is the tensor's principal value of largest size. A coupling is the size of eQVzz/h, for the isotope's tabulated quadrupole moment Q (Stone, IAEA, INDC(NDS)-0833, 2021). A site's number counts its element's sites in the structure's order.", "Our tests had no ²H, and no ¹⁴N in a molecule. Where water or a CH₃, NH₃ or NH₄ group turns, a measured coupling is an average, and can be far smaller.", "The remaining notes are on the crystal's structure and ground state.", "In a crystal of molecules, the gap in r²SCAN+rVV10 was typically 35 to 45% narrower than by G₀W₀ in our tests."], "caution": "Some of these results are doubtful; see the notes after them.", "values": {"sites": {"C1": {"Vzz_1e21_V_per_m2": -3.03, "asymmetry": 0.19}, "C2": {"Vzz_1e21_V_per_m2": 2.72, "asymmetry": 0.75}, "C3": {"Vzz_1e21_V_per_m2": -2.45, "asymmetry": 0.6}, "C4": {"Vzz_1e21_V_per_m2": -3.76, "asymmetry": 0.04}, "C5": {"Vzz_1e21_V_per_m2": 0.98, "asymmetry": 0.39}, "C6": {"Vzz_1e21_V_per_m2": -0.184, "asymmetry": 0.82}, "C7": {"Vzz_1e21_V_per_m2": -2.11, "asymmetry": 0.13}, "C8": {"Vzz_1e21_V_per_m2": -0.89, "asymmetry": 0.73}, "C9": {"Vzz_1e21_V_per_m2": 5.12, "asymmetry": 0.14}, "C10": {"Vzz_1e21_V_per_m2": 1.09, "asymmetry": 0.75}, "C11": {"Vzz_1e21_V_per_m2": -3.73, "asymmetry": 0.91}, "C12": {"Vzz_1e21_V_per_m2": 0.74, "asymmetry": 0.39}, "C13": {"Vzz_1e21_V_per_m2": -0.93, "asymmetry": 0.55}, "H1": {"Vzz_1e21_V_per_m2": 2.77, "asymmetry": 0.03, "isotope": "2H", "quadrupole_coupling_size_MHz": 0.191, "highest_NQR_line_MHz": 0.145}, "H2": {"Vzz_1e21_V_per_m2": 3.0, "asymmetry": 0.2, "isotope": "2H", "quadrupole_coupling_size_MHz": 0.208, "highest_NQR_line_MHz": 0.166}, "H3": {"Vzz_1e21_V_per_m2": 3.26, "asymmetry": 0.14, "isotope": "2H", "quadrupole_coupling_size_MHz": 0.225, "highest_NQR_line_MHz": 0.177}, "H4": {"Vzz_1e21_V_per_m2": 3.5, "asymmetry": 0.18, "isotope": "2H", "quadrupole_coupling_size_MHz": 0.242, "highest_NQR_line_MHz": 0.192}, "H5": {"Vzz_1e21_V_per_m2": 2.78, "asymmetry": 0.03, "isotope": "2H", "quadrupole_coupling_size_MHz": 0.192, "highest_NQR_line_MHz": 0.145}, "H6": {"Vzz_1e21_V_per_m2": 2.84, "asymmetry": 0.03, "isotope": "2H", "quadrupole_coupling_size_MHz": 0.196, "highest_NQR_line_MHz": 0.148}, "H7": {"Vzz_1e21_V_per_m2": 2.72, "asymmetry": 0.09, "isotope": "2H", "quadrupole_coupling_size_MHz": 0.188, "highest_NQR_line_MHz": 0.145}, "H8": {"Vzz_1e21_V_per_m2": 2.74, "asymmetry": 0.08, "isotope": "2H", "quadrupole_coupling_size_MHz": 0.19, "highest_NQR_line_MHz": 0.146}, "H9": {"Vzz_1e21_V_per_m2": 2.74, "asymmetry": 0.03, "isotope": "2H", "quadrupole_coupling_size_MHz": 0.19, "highest_NQR_line_MHz": 0.144}, "H10": {"Vzz_1e21_V_per_m2": 2.8, "asymmetry": 0.02, "isotope": "2H", "quadrupole_coupling_size_MHz": 0.194, "highest_NQR_line_MHz": 0.146}, "H11": {"Vzz_1e21_V_per_m2": 2.72, "asymmetry": 0.04, "isotope": "2H", "quadrupole_coupling_size_MHz": 0.188, "highest_NQR_line_MHz": 0.143}, "H12": {"Vzz_1e21_V_per_m2": 2.82, "asymmetry": 0.02, "isotope": "2H", "quadrupole_coupling_size_MHz": 0.195, "highest_NQR_line_MHz": 0.147}, "H13": {"Vzz_1e21_V_per_m2": 2.77, "asymmetry": 0.02, "isotope": "2H", "quadrupole_coupling_size_MHz": 0.192, "highest_NQR_line_MHz": 0.145}, "H14": {"Vzz_1e21_V_per_m2": 2.71, "asymmetry": 0.03, "isotope": "2H", "quadrupole_coupling_size_MHz": 0.188, "highest_NQR_line_MHz": 0.142}, "H15": {"Vzz_1e21_V_per_m2": 2.79, "asymmetry": 0.02, "isotope": "2H", "quadrupole_coupling_size_MHz": 0.193, "highest_NQR_line_MHz": 0.146}, "H16": {"Vzz_1e21_V_per_m2": 2.82, "asymmetry": 0.04, "isotope": "2H", "quadrupole_coupling_size_MHz": 0.195, "highest_NQR_line_MHz": 0.148}, "O1": {"Vzz_1e21_V_per_m2": 16.2, "asymmetry": 0.62, "isotope": "17O", "quadrupole_coupling_size_MHz": 10.1, "highest_NQR_line_MHz": 2.83}, "O2": {"Vzz_1e21_V_per_m2": -14.8, "asymmetry": 0.02, "isotope": "17O", "quadrupole_coupling_size_MHz": 9.17, "highest_NQR_line_MHz": 2.75}, "O3": {"Vzz_1e21_V_per_m2": 14.9, "asymmetry": 0.41, "isotope": "17O", "quadrupole_coupling_size_MHz": 9.2, "highest_NQR_line_MHz": 2.68}, "N1": {"Vzz_1e21_V_per_m2": 8.23, "asymmetry": 0.74, "Vzz_axis": "at 56° to its shortest bond (to C)", "isotope": "14N", "quadrupole_coupling_size_MHz": 4.07, "highest_NQR_line_MHz": 3.8}, "N2": {"Vzz_1e21_V_per_m2": -7.75, "asymmetry": 0.43, "Vzz_axis": "at 82° to the line to its nearest atom, an H", "isotope": "14N", "quadrupole_coupling_size_MHz": 3.83, "highest_NQR_line_MHz": 3.28}, "N3": {"Vzz_1e21_V_per_m2": -6.6, "asymmetry": 0.83, "Vzz_axis": "at 90° to the line to its nearest atom, an H", "isotope": "14N", "quadrupole_coupling_size_MHz": 3.26, "highest_NQR_line_MHz": 3.13}, "N4": {"Vzz_1e21_V_per_m2": -6.49, "asymmetry": 0.71, "Vzz_axis": "towards a neighbouring C", "isotope": "14N", "quadrupole_coupling_size_MHz": 3.21, "highest_NQR_line_MHz": 2.97}}}, "structure": {"cell": {"a": 6.799, "b": 7.377, "c": 14.174, "alpha": 85.17, "beta": 84.68, "gamma": 64.65}, "sites": [["C", "2i", 0.0102, 0.2467, 0.3172], ["C", "2i", 0.0704, 0.1647, 0.1604], ["C", "2i", 0.1334, 0.3553, 0.3014], ["C", "2i", 0.1628, 0.4449, 0.3784], ["C", "2i", 0.1669, 0.6052, 0.177], ["C", "2i", 0.1955, 0.2715, 0.1365], ["C", "2i", 0.2433, 0.2479, 0.0394], ["C", "2i", 0.2488, 0.3814, 0.2067], ["C", "2i", 0.3395, 0.153, 0.6179], ["C", "2i", 0.3678, 0.3265, 0.9695], ["C", "2i", 0.4069, 0.9198, 0.751], ["C", "2i", 0.468, 0.795, 0.3883], ["C", "2i", 0.4991, 0.2979, 0.218], ["H", "2i", -0.0087, 0.6717, 0.1707], ["H", "2i", 0.1156, 0.6873, 0.5456], ["H", "2i", 0.1471, 0.0831, 0.9504], ["H", "2i", 0.1994, 0.8374, 0.6039], ["H", "2i", 0.2013, 0.6862, 0.2296], ["H", "2i", 0.2456, 0.6269, 0.1091], ["H", "2i", 0.2042, 0.2532, 0.6628], ["H", "2i", 0.2832, 0.1551, 0.5482], ["H", "2i", 0.2706, 0.4857, 0.9509], ["H", "2i", 0.3297, 0.9024, 0.4296], ["H", "2i", 0.4128, 0.244, 0.9048], ["H", "2i", 0.4159, 0.7941, 0.3178], ["H", "2i", 0.4191, 0.6861, 0.85], ["H", "2i", 0.4746, 0.6143, 0.7303], ["H", "2i", 0.4872, 0.3538, 0.5771], ["H", "2i", 0.5167, 0.3125, 0.9989], ["O", "2i", 0.0183, 0.8563, 0.7513], ["O", "2i", 0.3522, 0.0559, 0.8041], ["O", "2i", 0.4002, 0.9478, 0.6561], ["N", "2i", 0.0364, 0.081, 0.0886], ["N", "2i", 0.0915, 0.7775, 0.6005], ["N", "2i", 0.1464, 0.134, 0.015], ["N", "2i", 0.1941, 0.5214, 0.4402]], "relaxed_in": "r²SCAN+rVV10", "starting_structure": "a measured one from the Crystallography Open Database"}, "ground_state": {"method": "r²SCAN+rVV10", "program": "dft", "energy_above_hull_meV_per_atom": 218, "magnetic_order": "none"}, "notes_on_the_results": {"notes": ["By Löwdin's projections, N1's p orbital along the axis of Vzz holds 0.99 electrons, and the two across it 1.42 each on average; N2's p orbital along the axis of Vzz holds 1.68 electrons, and the two across it 1.28 each on average; N3's p orbital along the axis of Vzz holds 1.52 electrons, and the two across it 1.18 each on average. These counts move charge from anions to cations, so they compare only between sites with like neighbours, and to about 0.03 electron. In our tests such counts followed large changes of a gradient, but not always those of about 10%.", "Where the asymmetry is near 1, Vzz's sign and axis say little.", "The remaining notes are on the crystal's structure and ground state.", "Its volume ends 6% smaller than in the measured structure from which it began. The calculation leaves out thermal and zero-point expansion."]}, "run_times": {"this_property": ["r²SCAN+rVV10 single point with electric field gradients (72 atoms, 60 k-points): 45 s on 16 vCPUs (Intel Xeon).", "r²SCAN+rVV10 single point (72 atoms, 60 k-points): 70 s on 16 vCPUs (Intel Xeon).", "Together these used 31 vCPU-minutes."]}}